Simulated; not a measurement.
{"material": "amorphous SiO₂/largely crystalline HfO₂ with an oxide layer of 75% Nb and 25% Li", "family": "dipole layers between amorphous silica and largely crystalline hafnia", "design": {"dopant": "Li", "codopant": "Nb", "share": 75}, "added_cations_1e14_per_cm2": {"Li": 1.81, "Nb": 5.44}, "method": "Learned potentials made this structure. NEP89 quenched the two films, and PET-MAD relaxed them, and then, with every mass set to 25 u, melted the middle of the stack at 5000 K, held it at 3200 K for 4.5 ps, cooled it to 1400 K in 9 ps and then to 100 K, and relaxed it. r²SCAN at 500 eV (PAW, Γ point, dipole correction) then relaxed it for up to 12 steps, towards 0.12 eV/Å. Atoms tagged 0 stayed where the potentials put them, and those tagged 2 moved as one body. The undoped stacks' and crystalline oxides' values were calculated beforehand in the DFT code, with the same PAW files. A threshold shift is the vacuum step of a blank, which is the same stack with a layer of HfO₂, less this stack's.", "check_against_measurements": "This method missed its check: for six elements, differences between mean shifts were 0.32 V off, where 0.25 was allowed and predicting no change gives 0.44. That supports a large change's direction, and not its size. The other quantities are unchecked. No measured shift was compared for Li. No measured shift was compared for Nb.", "limits": "There is no silicon channel, gate metal or fixed charge, and the layer was put at the interface by hand. The potentials have no explicit long-range electrostatics. PET-MAD's energies favour large dipoles more than r²SCAN's do, so it probably exaggerates differences between layers. The slab's free faces can set its gap. The melt's height is fixed by an assumed volume for each oxide, which the added thickness mostly repeats.", "note": "This is one small glass. Its step scatters from glass to glass by 0.6 to 1.2 V, depending on the layer, so only the mean of many is a prediction. A state's shares are as the DFT code divides it among the atoms, and another division would give other shares.", "zero_of_the_shifts": "The blank only adds HfO₂ to HfO₂, which should shift nothing, yet its vacuum step lies 0.26 ± 0.05 V from that of the stack with no layer, for an unknown cause. So the zero of these shifts is unsure by about that much, and those from the blank were mostly more negative than the measured ones.", "threshold_shift_of_all_cells_V": {"mean": -0.38, "standard_error": 0.066, "cells": 128, "mean_from_the_stack_with_no_layer": -0.116}, "r2SCAN": {"vacuum_step_hafnia_less_silica_eV": -0.518, "slab_gap_eV": 2.792, "highest_filled_state_shares": {"O": 0.93, "Si": 0.05, "Hf": 0.0, "Li": 0.02, "Nb": 0.0}, "lowest_empty_state_shares": {"O": 0.31, "Si": 0.0, "Hf": 0.03, "Li": 0.0, "Nb": 0.65}, "threshold_shift_V": -1.377, "largest_force_left_eV_per_angstrom": 1.063, "dopants": {"Li": {"effective_coordination_number": 2.37, "oxygen_bond_angstrom": 1.879, "share_of_its_oxygens_on_Si": 0.4, "share_of_its_oxygens_on_Hf": 0.2}, "Nb": {"effective_coordination_number": 4.62, "oxygen_bond_angstrom": 1.919, "share_of_its_oxygens_on_Si": 0.15, "share_of_its_oxygens_on_Hf": 0.69}}, "Si_O_Si_bridges": 44, "oxygens_on_one_Si": 8, "O_O_bonds": 0}, "structure_from_the_learned_potentials": {"cell_angstrom": [10.5, 10.5, 29.0], "elements": "O O O O Si Si O Si Si Si Si O O Si O O O O Si O O O Si O O O Si Si O Si Si Si Si O O O O Si O O O Si O Si O O O O Si O O O O O O Si Si O Si O O O O O Si O O O O Si O O Hf O O O O O O O O O O O O O O Hf O Hf O Hf O O Hf O O O O O Hf Hf O Hf O O O O O Hf O Hf Hf Hf O Hf O Hf O Hf O O O O O O Hf Hf Hf O Hf O O O Hf Hf Hf O O O O Hf Hf O O O Li O Nb O O Nb O Nb O O O O O Nb Nb O O O Nb Li O O", "tags": "111001101011111101001001001001000101011101111011100000110100111010100101112111121122211222112212121121212222222112221212121211122212112121121112111111111111111111111111", "positions_angstrom": [[1.551, 3.503, 10.655], [7.352, 7.706, 12.857], [2.15, 7.486, 12.472], [1.158, 9.436, 7.274], [10.282, 9.322, 8.08], [7.72, 6.425, 11.911], [1.501, 10.166, 12.934], [3.871, 9.848, 6.588], [2.294, 3.548, 12.099], [7.702, 5.45, 6.54], [3.872, 0.198, 9.497], [4.13, 7.01, 10.879], [10.485, 6.591, 13.566], [7.87, 9.22, 13.052], [4.284, 8.977, 12.707], [1.937, 2.086, 12.705], [6.388, 6.367, 6.34], [0.187, 0.987, 11.116], [8.786, 3.986, 8.933], [4.925, 8.612, 6.418], [10.241, 4.686, 9.011], [4.45, 1.598, 8.91], [5.206, 7.167, 7.101], [8.262, 0.887, 10.473], [5.641, 7.363, 8.666], [8.546, 9.056, 5.5], [3.758, 7.465, 12.398], [4.771, 2.083, 7.396], [7.656, 3.997, 5.805], [1.133, 4.803, 9.808], [1.164, 9.407, 5.662], [3.706, 4.853, 7.996], [9.131, 0.048, 5.903], [4.79, 4.98, 9.206], [3.899, 6.18, 7.061], [8.313, 3.52, 10.361], [9.299, 10.493, 7.533], [7.77, 2.255, 11.222], [5.771, 3.169, 13.653], [4.271, 6.623, 13.672], [9.624, 7.906, 7.62], [9.519, 10.42, 10.828], [9.308, 4.326, 15.211], [5.082, 2.553, 12.333], [5.01, 10.031, 10.427], [0.422, 7.996, 5.254], [2.61, 0.448, 10.496], [6.458, 6.016, 10.953], [5.287, 6.36, 9.939], [3.931, 3.467, 7.165], [6.352, 2.299, 7.264], [4.395, 0.877, 6.353], [0.125, 0.099, 5.197], [2.744, 9.601, 5.403], [8.264, 9.608, 14.551], [1.646, 0.775, 11.752], [9.46, 7.758, 5.984], [9.168, 9.518, 12.101], [7.792, 2.586, 6.611], [8.871, 6.288, 5.764], [4.269, 2.252, 15.85], [6.161, 2.383, 11.146], [6.679, 10.174, 12.481], [8.246, 1.367, 5.621], [5.141, 10.165, 12.054], [8.867, 2.793, 7.822], [3.899, 3.578, 11.927], [2.251, 5.004, 8.695], [7.91, 5.144, 8.145], [1.09, 6.271, 12.445], [3.472, 9.816, 8.176], [10.148, 9.405, 9.677], [1.899, 1.914, 18.581], [8.447, 5.807, 20.129], [1.575, 9.313, 23.801], [0.174, 7.61, 17.311], [1.949, 7.612, 15.448], [3.549, 0.707, 18.208], [5.781, 10.362, 15.344], [6.818, 5.814, 23.803], [3.328, 9.406, 20.182], [3.2, 2.274, 20.199], [1.89, 7.562, 21.984], [9.633, 9.318, 23.751], [9.629, 5.822, 23.758], [5.833, 6.77, 18.803], [0.371, 2.311, 19.787], [5.67, 0.565, 23.372], [4.42, 4.072, 21.791], [8.262, 5.818, 22.281], [3.534, 5.708, 20.042], [4.234, 7.662, 19.68], [4.42, 0.565, 21.786], [7.146, 4.067, 21.988], [7.132, 2.42, 18.436], [7.145, 0.566, 21.987], [7.772, 8.966, 17.497], [4.376, 5.825, 23.749], [2.977, 3.794, 18.25], [0.756, 2.585, 17.09], [5.674, 4.066, 23.375], [4.826, 0.331, 19.734], [7.144, 7.567, 21.99], [4.455, 3.84, 19.683], [1.893, 0.565, 21.983], [9.672, 0.566, 21.797], [9.632, 2.316, 23.752], [6.819, 9.317, 23.803], [1.89, 4.069, 21.978], [3.008, 9.314, 22.267], [4.377, 9.317, 23.74], [9.685, 0.578, 19.573], [4.032, 7.339, 15.534], [0.427, 0.564, 23.378], [9.671, 4.069, 21.798], [5.67, 7.566, 23.376], [2.359, 0.436, 15.841], [0.428, 4.065, 23.379], [5.992, 7.278, 15.947], [0.425, 7.563, 23.382], [8.596, 9.404, 20.095], [1.574, 5.811, 23.802], [8.765, 1.062, 17.783], [1.575, 2.318, 23.795], [3.995, 5.789, 16.768], [5.847, 9.095, 19.647], [7.586, 10.425, 16.233], [3.01, 5.816, 22.27], [8.26, 9.316, 22.28], [4.377, 2.317, 23.74], [9.624, 4.243, 19.715], [6.819, 2.316, 23.799], [10.343, 1.767, 14.758], [3.73, 9.035, 16.648], [8.262, 2.316, 22.278], [1.624, 8.988, 17.171], [3.009, 2.318, 22.265], [6.048, 0.81, 17.716], [8.37, 2.324, 20.095], [9.672, 7.563, 21.797], [1.254, 5.185, 16.418], [0.228, 6.639, 15.587], [7.618, 7.868, 19.065], [4.419, 7.565, 21.788], [8.22, 2.476, 12.77], [8.775, 3.707, 17.909], [4.769, 3.892, 15.191], [2.58, 7.452, 18.397], [2.179, 5.556, 17.99], [7.743, 5.181, 13.033], [0.78, 5.182, 19.164], [0.956, 0.323, 14.653], [1.773, 4.823, 12.927], [4.414, 0.579, 16.378], [7.848, 2.116, 15.699], [0.158, 9.583, 15.696], [0.878, 10.486, 18.534], [6.568, 4.555, 15.609], [8.973, 6.61, 11.03], [7.596, 3.739, 14.15], [6.36, 5.833, 17.038], [4.48, 1.059, 12.58], [8.011, 6.365, 17.534], [5.94, 4.093, 18.265], [9.588, 2.831, 16.308], [9.63, 6.814, 9.462], [0.96, 6.053, 10.808], [5.748, 2.181, 19.919]]}, "structure_after_r2SCAN": {"cell_angstrom": [10.5, 10.5, 29.0], "elements": "O O O O Si Si O Si Si Si Si O O Si O O O O Si O O O Si O O O Si Si O Si Si Si Si O O O O Si O O O Si O Si O O O O Si O O O O O O Si Si O Si O O O O O Si O O O O Si O O Hf O O O O O O O O O O O O O O Hf O Hf O Hf O O Hf O O O O O Hf Hf O Hf O O O O O Hf O Hf Hf Hf O Hf O Hf O Hf O O O O O O Hf Hf Hf O Hf O O O Hf Hf Hf O O O O Hf Hf O O O Li O Nb O O Nb O Nb O O O O O Nb Nb O O O Nb Li O O", "tags": "111001101011111101001001001001000101011101111011100000110100111010100101112111121122211222112212121121212222222112221212121211122212112121121112111111111111111111111111", "positions_angstrom": [[1.758, 3.426, 10.683], [7.528, 7.417, 12.899], [2.261, 7.265, 12.686], [1.158, 9.436, 7.274], [10.282, 9.322, 8.08], [7.742, 6.165, 11.87], [1.579, 9.912, 12.72], [3.871, 9.848, 6.588], [2.423, 3.372, 12.169], [7.702, 5.45, 6.54], [3.893, 0.187, 9.488], [4.043, 6.919, 10.779], [10.615, 6.37, 13.797], [7.993, 8.954, 12.946], [4.364, 8.766, 12.683], [1.971, 1.917, 12.714], [6.388, 6.367, 6.34], [0.171, 0.911, 11.126], [8.786, 3.986, 8.933], [4.925, 8.612, 6.418], [10.296, 4.533, 9.126], [4.45, 1.598, 8.91], [5.206, 7.167, 7.101], [8.291, 0.711, 10.297], [5.641, 7.363, 8.666], [8.546, 9.056, 5.5], [3.839, 7.266, 12.351], [4.771, 2.083, 7.396], [7.656, 3.997, 5.805], [1.204, 4.713, 9.887], [1.164, 9.407, 5.662], [3.706, 4.853, 7.996], [9.131, 0.048, 5.903], [4.826, 4.939, 9.166], [3.899, 6.18, 7.061], [8.188, 3.402, 10.279], [9.299, 10.493, 7.533], [7.777, 2.054, 11.074], [6.001, 2.798, 13.728], [4.54, 6.341, 13.466], [9.624, 7.906, 7.62], [9.554, 10.316, 10.77], [9.716, 3.665, 14.709], [5.194, 2.299, 12.439], [5.002, 9.955, 10.408], [0.422, 7.996, 5.254], [2.616, 0.455, 10.446], [6.388, 5.978, 10.982], [5.283, 6.323, 9.903], [3.931, 3.467, 7.165], [6.352, 2.299, 7.264], [4.395, 0.877, 6.353], [0.125, 0.099, 5.197], [2.744, 9.601, 5.403], [8.598, 9.373, 14.364], [1.651, 0.678, 11.712], [9.46, 7.758, 5.984], [9.211, 9.264, 11.912], [7.792, 2.586, 6.611], [8.871, 6.288, 5.764], [4.324, 1.866, 15.846], [6.171, 2.113, 11.161], [6.765, 9.86, 12.376], [8.246, 1.367, 5.621], [5.207, 9.964, 12.029], [8.867, 2.793, 7.822], [4.029, 3.361, 12.088], [2.251, 5.004, 8.695], [7.91, 5.144, 8.145], [1.196, 6.044, 12.654], [3.472, 9.816, 8.176], [10.266, 9.312, 9.666], [2.566, 1.698, 18.23], [9.153, 5.601, 19.778], [2.304, 9.049, 23.53], [0.753, 7.375, 17.69], [2.402, 7.033, 15.777], [4.052, 0.253, 17.995], [6.255, 10.25, 15.106], [7.547, 5.55, 23.532], [4.052, 9.083, 19.916], [3.874, 1.966, 19.888], [2.619, 7.298, 21.713], [10.362, 9.054, 23.48], [10.358, 5.558, 23.487], [6.692, 6.523, 18.49], [1.046, 2.127, 19.427], [6.399, 0.301, 23.101], [5.149, 3.808, 21.52], [8.991, 5.554, 22.01], [4.372, 5.471, 19.849], [5.023, 7.376, 19.438], [5.149, 0.301, 21.515], [7.874, 3.803, 21.717], [7.725, 2.181, 18.151], [7.874, 0.302, 21.716], [8.403, 8.694, 17.229], [5.105, 5.561, 23.478], [3.431, 3.603, 18.035], [1.353, 2.225, 16.679], [6.403, 3.802, 23.104], [5.487, 0.066, 19.452], [7.873, 7.303, 21.719], [5.03, 3.608, 19.378], [2.622, 0.301, 21.712], [10.401, 0.302, 21.526], [10.361, 2.052, 23.481], [7.548, 9.053, 23.532], [2.619, 3.805, 21.707], [3.737, 9.05, 21.996], [5.106, 9.053, 23.47], [10.348, 0.398, 19.343], [4.401, 6.918, 15.367], [1.156, 0.3, 23.107], [10.4, 3.805, 21.527], [6.398, 7.302, 23.105], [2.633, -0.224, 15.632], [1.157, 3.801, 23.108], [6.427, 6.92, 15.764], [1.154, 7.299, 23.111], [9.292, 9.185, 19.847], [2.303, 5.547, 23.531], [9.36, 0.808, 17.567], [2.304, 2.054, 23.524], [4.333, 5.29, 16.455], [6.586, 8.837, 19.426], [8.054, 10.254, 16.06], [3.739, 5.552, 21.999], [8.989, 9.052, 22.009], [5.106, 2.053, 23.469], [10.35, 4.01, 19.452], [7.548, 2.052, 23.528], [10.457, 0.923, 14.875], [4.332, 8.682, 16.41], [8.991, 2.052, 22.007], [2.265, 8.638, 17.229], [3.738, 2.054, 21.994], [6.549, 0.492, 17.516], [9.037, 2.097, 19.825], [10.401, 7.299, 21.526], [1.156, 4.917, 16.444], [0.181, 6.622, 15.863], [8.456, 7.688, 18.853], [5.148, 7.301, 21.517], [8.372, 2.124, 12.584], [9.402, 3.483, 17.65], [5.043, 3.55, 15.443], [3.322, 7.152, 18.238], [2.57, 5.388, 17.59], [7.822, 4.842, 12.878], [1.533, 4.966, 19.128], [1.15, -0.411, 14.55], [1.898, 4.606, 13.048], [4.805, 0.177, 16.156], [8.146, 1.91, 15.761], [0.477, 8.692, 15.522], [1.464, 10.25, 18.326], [6.992, 4.283, 15.464], [8.94, 6.301, 10.907], [7.901, 3.373, 13.996], [7.141, 5.617, 16.781], [4.57, 0.813, 12.676], [8.95, 6.134, 16.78], [6.56, 3.894, 17.997], [10.123, 2.491, 16.126], [9.93, 7.019, 9.694], [1.006, 5.893, 10.993], [6.379, 1.948, 19.624]]}, "run_times": ["melt and quench of 2 cells with the learned potential PET-MAD, 64 runs (168 atoms): 2,368 to 6,025 s each on 4 vCPUs (AMD EPYC, Intel Xeon).", "r²SCAN relaxation, 128 runs (168 atoms): 86 to 1,017 s each on 16 vCPUs (AMD EPYC, Intel Xeon).", "HSE06 single point, 4 runs (168 atoms): 381 to 480 s each on 16 vCPUs (AMD EPYC)."]}